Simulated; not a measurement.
{"formula": "Ca2Au3GaAl4", "space_group": "P-4m2", "property": "Bader charges", "method": {"name": "r²SCAN, with Bader's analysis of the density", "program": "our DFT code", "known_error": "In our tests on over 100 crystals, our DFT code's and VASP's mean charges of an element differed by 0.01 e in the median, and by about 0.3 e at most, in perchlorates, where our DFT code's match a calculation with all the electrons."}, "notes": ["Sites are numbered by element in the order of the structure's list, and are given only where an element's atoms differ by 0.05 e or more.", "A Bader charge is not an oxidation state: in a salt it's usually smaller, and in an alloy it also counts how the atoms share the space.", "Our own script averages the atoms' charges, and gives any maximum of the density on a bond between two like atoms of a non-metal or metalloid to those atoms.", "Electrons between the atoms, as in an electride, count as an atom's unless the density has a maximum there.", "The values leave out spin–orbit coupling."], "structure": {"cell": {"a": 4.303, "c": 10.795}, "sites": [["Ca", "2g", 0, 0.5, 0.2482], ["Au", "1a", 0, 0, 0], ["Au", "2g", 0, 0.5, 0.6326], ["Ga", "1b", 0.5, 0.5, 0], ["Al", "1c", 0.5, 0.5, 0.5], ["Al", "1d", 0, 0, 0.5], ["Al", "2g", 0, 0.5, 0.8641]], "relaxed_in": "r²SCAN", "starting_structure": "a calculated one from the Alexandria database"}, "values": {"mean_charges_e": {"Ca": 1.42, "Au": -2.66, "Ga": -0.94, "Al": 1.52}, "charges_of_unlike_sites_e": {"Au1": -2.01, "Au2": -2.99, "Al1": 1.66, "Al2": 1.64, "Al3": 1.39}, "mean_basin_volumes_Å3": {"Ca": 14.3, "Au": 35.7, "Ga": 24.0, "Al": 10.1}}, "ground_state": {"method": "r²SCAN", "program": "our DFT code", "energy_above_hull_meV_per_atom": 25, "magnetic_order": "none"}, "run_times": {"this_property": ["Our DFT code, r²SCAN single point with Bader charges (10 atoms, 432 k-points): 45 s on 4 vCPUs (AMD EPYC)."]}}